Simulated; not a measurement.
{"formula": "CaNiO3", "space_group": "P6_3/mmc", "property": "refractive index and optical absorption", "method": {"name": "r²SCAN+U by independent particles, moved to HSE06's gap, without excitons, local fields, phonons or spin–orbit coupling", "program": "dft"}, "notes": ["The onsets share the error of HSE06's gap. In our tests on eight compounds of Cr, Fe, Co or Ni without moments, HSE06's gap was always wider than the measured one, by 0.5 to 2.3 eV, about as much as it lay above plain r²SCAN's.", "The remaining notes are on the crystal's structure and ground state.", "In a compound of low-spin Fe, Co or Ni without moments, the gap in r²SCAN+U can be too wide as well as too narrow."], "caution": "Some of these results are doubtful; see the notes after them.", "structure": {"cell": {"a": 5.165, "c": 4.72}, "sites": [["Ca", "2c", "1/3", "2/3", 0.25], ["Ni", "2a", 0, 0, 0], ["O", "6h", 0.8406, 0.6812, 0.25]], "relaxed_in": "r²SCAN+U (U = 2.4 eV on Ni)", "starting_structure": "a calculated one from the Alexandria database"}, "values": {"refractive_index_at_long_wavelengths": 2.47, "electronic_permittivity": 6.11, "refractive_index_at_589_nm": 2.68, "refractive_index_at_589_nm_by_polarisation": {"across c": 2.58, "along c": 2.87}, "birefringence_at_long_wavelengths": 0.241, "birefringence_at_589_nm": 0.284, "abbe_number": 8.5, "onset_of_direct_absorption_at_1_per_μm_eV": 3.3, "onset_above_band_gap_eV": 0.45, "onset_of_direct_absorption_at_10_per_μm_eV": 3.52, "direct_absorption_at_589_nm_per_μm": 0, "efficiency_of_an_ideal_solar_cell_0.5_μm_thick_by_direct_absorption_percent": 1.9}, "ground_state": {"method": "r²SCAN+U", "program": "dft", "energy_above_hull_meV_per_atom": 82, "magnetic_order": "none"}, "notes_on_the_results": {"notes": ["The shift to HSE06's gap, of 1.21 eV, is probably set by d or f levels. It would then be false for the other transitions, and this spectrum far from the real one.", "Every transition is moved up by 1.21 eV, which makes the least direct gap 3.12 eV, as in HSE06. The band gap in HSE06 is 2.85 eV, and without phonons nothing is absorbed between the two.", "The transition across r²SCAN+U's least direct gap, at Γ, is forbidden or nearly so: its Kane energy 2|p|²/m is under 0.01 eV. The first transition at that point whose mean Kane energy is 1 eV or more lies 1.42 eV higher.", "Some polarisation reaches 1 per μm at 3.29 eV, and at 3.41 eV all of them do, a spread of 0.12 eV. By axis, it is first reached at 3.29 eV across c and 3.41 eV along c.", "Up to 10 eV, the mean ε₂, smoothed, has peaks of 17 at 4.0 eV, 7.2 at 5.4 eV and 4.2 at 9.2 eV.", "Sunlight (AM1.5G) offers 2.7 mA/cm² above the band gap of 2.85 eV, of which a film 500 nm thick on a mirror, with no reflection at its front, absorbs 0.8 by direct transitions. With only the radiative loss of a perfect absorber with that gap, a film's efficiency would be 1.9%.", "If this gap lies between the filled and the empty d levels of Ni, HSE06 may overstate it, since in pyrite it sets such levels over 1 eV farther apart than GW does (Zhang and Jiang, 2021, Front. Chem. 9, 747972). The onsets would then be too high, and the index too low.", "The remaining notes are on the crystal's structure and ground state.", "Another structure of this formula, one from our own calculations in space group P6_322, lies 71 meV per atom below the crystal."], "on_the_method": {"known_error": "In our test on pyrite, in which so large a shift was set by d levels, this method put the edge of absorption over 1 eV too high."}}, "run_times": {"this_property": ["HSE06 single point with band energies (10 atoms, 5×5×5 k-mesh, bands at 7 k-points): 17 s on 16 vCPUs (AMD EPYC).", "r²SCAN+U single point with independent-particle optics, 2 runs (10 atoms, 392 k-points): 12 s (1 k-point for the optics, 35 empty bands) and 5.5 min (47 empty bands) on 4 vCPUs (AMD EPYC).", "Together these used 28 vCPU-minutes."]}}